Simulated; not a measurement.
{"fragment": "Ru(CH2CHCHCH2)", "formula": "RuC4H6", "face": "Ru(10-11)", "about": "Part of a network of reactions for the thermal atomic layer deposition of Ru on itself. The slab was cut from the crystal at rev-vdW-DF2's lattice (a = 2.711, c = 4.276 Å), and is 6.5 Å thick, with its lowest 50% of atoms held. In rev-vdW-DF2 its surface energy is 10% above that of the lowest face that was tried, (0001). In rev-vdW-DF2's tests of this slab with Cl, CO and an adatom, a finer k-mesh than the energies' moved an energy of adsorption by up to 0.02 eV (1.0%), a wider cell (where the site was the same) by 0.008 eV (0.4%), and more held layers by 0.09 eV (4.8%), where the percentages are of those energies' mean size.", "method": "Plane-wave PAW DFT. rev-vdW-DF2 made the structures and vibrations, from starts that learned potentials proposed, and r²SCAN+rVV10, optB88-vdW and RPBE are single points on those structures. optB88-vdW is close kin to rev-vdW-DF2, so their agreement shows little, and RPBE has no dispersion, so it binds large fragments too weakly. A star marks what is adsorbed. Each fragment is alone in its cell on a clean face, where a film that grows is crowded and rough. Energies are electronic, with no zero-point energy unless they say so. The slab is Ru56, with its lowest 28 atoms held, in a cell of 0.93 nm² by 25 Å, with a dipole correction. Its k-mesh is 2×2 shifted for structures and 3×3 for energies, which are extrapolated from a Gaussian smearing of 0.2 eV. Each energy had a search for lower electronic states. rev-vdW-DF2's also tested for a magnet, and the other methods have spin only where it found one. Free molecules and solids were relaxed in rev-vdW-DF2 too, in cells and meshes of their own, and each method has one cutoff for them and the slab. Atoms count as bonded within 1.22 times the sum of their covalent radii plus 0.1 Å, and hollows of different stacking aren't told apart. Wavenumbers are with the slab held still, so by the reduced mass the stretch of a bond to one of its atoms is too low, by up to about half where that atom is much the lighter.", "search": "The learned potential PET-MAD relaxed 112 starts, which were made by docking it at random sites. It then tried 96 changes to the lowest. Another learned potential relaxed 144 more starts. DFT relaxed 5 of the proposed structures.", "known_errors": ["Against 9 binding energies of H, O and small molecules on Ru, Rh and Ir, derived from measurements, the mean absolute error was 0.33 eV (29% of the mean size) in rev-vdW-DF2, 0.49 (43%) in r²SCAN+rVV10, 0.33 (29%) in optB88-vdW and 0.29 (25%) in RPBE. In rev-vdW-DF2, all of them were too strong. RPBE's error is mostly that of NH₃ and two alkanes, which it binds too weakly or not at all. In rev-vdW-DF2, 7 differences between them of over 0.2 eV (0.61 on average) were 25% off, and 100% had the right sign. So rev-vdW-DF2 missed our pass mark (0.2 eV and 25%, with differences under 50% off and 85% right in sign). Trends between faces are barely tested. No measured case had a halogen, a precursor or a large ligand, or was on Mo or a compound.", "In all 26 whole reactions that were checked against tabulated enthalpies (of metal halides, carbonyls and RuO₄), all four methods put the way from the gaseous precursor to the film too far uphill, by a mean 1.6 to 1.9 eV a molecule (47% to 57% of the mean size). Their spread doesn't show this error, and how it's shared among the steps is unknown.", "A random 75 early fragments were searched again, about three times as hard and from another seed. In rev-vdW-DF2 that found a state over 0.1 eV lower (3% of a mean formation energy) in 6 of them, by at most 0.8 eV. The larger ones among them had had about 50 to 65 starts on PET-MAD, where later ones have 112."], "first_starts_that_became_something_else_on_PET-MAD": {"RuH(CH2CH)(CH2C)*": 2, "RuH(CHCHCHCH)* + H*": 1, "Ru(CH2CHCCH2)* + H*": 1, "RuH2* + CHCHCHCH*": 1, "others": 1}, "formation_energy_eV": {"reaction": "Ru(solid) + 4 CH4(g) → Ru(CH2CHCHCH2)* + 5 H2(g)", "rev-vdW-DF2": 3.0, "r²SCAN+rVV10": 3.21, "optB88-vdW": 2.97, "RPBE": 4.41, "range": "1.44 eV, 42% of their mean size (0.24 eV without RPBE)", "signs": "agree"}, "in_rev-vdW-DF2": {"bonded": "Ru to 4 Ru; C to 2 Ru; C to 1 Ru", "bonds_to_the_slab_Å": {"Ru1–Ru(s)": [2.4, 2.44, 2.57, 2.59], "C2–Ru(s)": [2.21, 2.49], "C5–Ru(s)": [2.17]}, "own_bonds_Å": {"C2–C5": 1.45, "C5–C7": 1.43, "Ru1–C9": 2.12, "C7–C9": 1.43}, "bader_charge_e": -0.23, "bader_charges_e": {"Ru1": 0.11, "C2": -0.21, "C5": -0.1, "C7": -0.07, "C9": -0.19}, "work_function_eV": {"clean": 5.2, "with_it": 4.32}, "d_band_centre_of_the_bonded_atoms_when_clean_eV": -1.38, "largest_move_of_a_slab_atom_Å": 0.18, "wavenumbers_cm-1": "64 83 115 135 160 182 270 293 338 433 470 501 645 697 806 861 872 883 934 986 1123 1158 1201 1269 1363 1392 1445 2820 2972 2994 3031 3039 3058", "poses_and_their_eV_above_it_on_the_structures_mesh": [["Ru to 4 Ru; C to 2 Ru; C to 1 Ru", 0.0], ["Ru to 4 Ru; C to 3 Ru; C to 1 Ru", 0.06], ["Ru to 4 Ru; C to 2 Ru; C to 1 Ru", 0.11], ["Ru to 4 Ru; C to 2 Ru", 0.22]], "structure_Å": "Ru1 0.00 0.00 1.44; C2 4.53 -0.25 1.88; H3 5.47 0.35 1.96; H4 4.66 -1.29 2.22; C5 3.33 0.43 2.29; H6 3.35 1.51 2.52; C7 2.19 -0.33 2.72; H8 2.32 -1.41 2.74; C9 0.99 0.19 3.31; H10 0.45 -0.48 3.98; H11 0.98 1.25 3.60; Ru(s) 0.92 1.42 -0.26; Ru(s) 0.94 -1.49 -0.25; Ru(s) -1.69 1.36 0.07; Ru(s) -1.67 -1.44 0.08; Ru(s) 5.82 -0.04 -0.24; Ru(s) 3.15 -0.04 0.18"}, "run_times": ["a search for a fragment's poses with the learned potential PET-MAD (67 atoms): 1,157 s on 16 vCPUs (Intel Xeon).", "relaxations with a learned potential, and not DFT (67 atoms): 22 s on one shared H100.", "rev-vdW-DF2 relaxation of a slab, 6 runs (56 to 67 atoms): 27 to 446 s each on 16 vCPUs (AMD EPYC, Intel Xeon).", "rev-vdW-DF2 single point on a slab, with a search for lower electronic states, 4 runs (56 to 67 atoms): 19 to 846 s each on 16 vCPUs (AMD EPYC, Intel Xeon).", "r²SCAN+rVV10 single point on a slab, with a search for lower electronic states, 2 runs (56 to 67 atoms): 107 to 534 s each on 16 vCPUs (AMD EPYC, Intel Xeon).", "optB88-vdW single point on a slab, with a search for lower electronic states, 2 runs (56 to 67 atoms): 68 s each on 16 vCPUs (Intel Xeon).", "RPBE single point on a slab, with a search for lower electronic states, 2 runs (56 to 67 atoms): 29 to 36 s each on 16 vCPUs (AMD EPYC).", "rev-vdW-DF2 force constants of an adsorbate by finite differences in the DFT code, 2 runs (67 atoms): 636 to 784 s each on 16 vCPUs (Intel Xeon)."]}